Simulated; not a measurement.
{"material": "ScRh₃ on Ga₂AsSb(110)", "family": "metallic compounds on III–V and II–VI semiconductors", "design": {"semiconductor": "Ga2AsSb", "face": "(110)", "contact": "ScRh3"}, "name": "ScRh₃ on Ga₂AsSb(110)", "semiconductor": "Ga2AsSb", "semiconductor_face": "(110)", "contact": "ScRh3", "contact_structure": "relaxed from COD 2310176", "contact_space_group": "Pm-3m", "spin": "none, so any magnetic order is left out", "terminating_element": null, "segregated_element": null, "method": "Periodic cells of alternating semiconductor and contact, each with two interfaces and its own orientation of the contact, which takes the strain. The learned potential PET-MAD chose each cell's endings and arrangement. Our DFT code then relaxed all but the semiconductor's middle in r²SCAN (PAW, 480 eV). A barrier joins r²SCAN's Fermi level to the bulk's HSE06 band edges through the electrostatic potential in that middle, with spin–orbit coupling in the valence edge. It and the interface energy are means of the cell's two interfaces. The interface energy is against the bulk semiconductor and the strained contact, whose strain energy is the learned potential's, at the chemical potentials given, which are in the middle of any range that is left free, and against the pure element for any added atoms. That with no reservoir has each cell at the potentials that favour it least, of those that the two crystals allow with the difference between the two mixed elements held as given. A relaxation has settled once its forces are under 0.12 eV/Å and the next step promises under 0.03 eV, or once they are under 0.35 eV/Å and two steps have gained under 0.03 eV.", "check_against_measurements": {"summary": "This method failed its comparison with measurements on such contacts. Against 47 published barriers of cleanly laid contacts on III–V crystals, nearly all pure metals and two on an antimony-covered face, it was 0.30 eV off (root mean square), and 0.19 eV too low on average. The difference between two contacts on one crystal was 0.22 eV off, which is worse than the 0.17 eV of predicting none, though the difference between two semiconductors under one metal did beat that. These compounds, the ordered alloys and interface energies are unchecked. So these values are this method's, and aren't known to be a real contact's.", "properties": {}}, "notes": ["arsenic's chemical potential is against its layers as r²SCAN relaxed them, which lie much further apart than in grey arsenic", "every interface is clean and at 0 K; the search lets the outer 3 to 4 Å of each crystal mix, which for a reactive metal can take up most or all of the contact, as that may be only 11 Å thick", "the search is short and can miss the lowest arrangement, and the barriers have no image lowering or band bending", "the k-mesh is shifted to leave out the zone's centre, so states at a band's very edge aren't sampled; a negative barrier means that the Fermi level lies in the band, and its size is rough", "VASP supplied the band edges' small steps from the k-mesh to the true extrema, and the spin–orbit shift", "the two mixed elements' chemical potentials differ as the energies of formation of GaAs and GaSb do, or as nearly as the contact allows", "Ga₂AsSb is an ordered crystal, which stands for the alloy with equal parts", "a parent compound's calculated gap is 0.2 to 0.4 eV too narrow, so this crystal's is probably narrower than the real alloy's"], "caution": "Some of these results are doubtful; see the notes after them.", "electron_barrier_eV": 0.08, "hole_barrier_eV": 0.33, "hse06_band_gap_eV": 0.41, "interface_energy_J_per_m2": -0.07, "interface_energy_with_no_reservoir_J_per_m2": 0.39, "values_are": "means over the cells", "cells_without_a_result": 0, "barrier_standard_error_eV": 0.14, "barrier_standard_error_is": "from the 0.14 eV by which such a contact's cells usually scatter", "chemical_potentials_against_the_elements_eV": {"Ga": -0.2, "As": -0.63, "Sb": -0.2, "Sc": -1.31, "Rh": -0.44}, "cells": [{"contact_face": "(210)", "contact_strains_percent": [1.1, -4.1], "area_angstrom2": 98.6, "formula": "As24Ga48Rh65Sb24Sc26", "electron_barrier_eV": 0.08, "hole_barrier_eV": 0.33, "interface_energy_J_per_m2": -0.07, "rough_electron_barriers_at_the_semiconductors_upper_and_lower_faces_from_the_field_in_its_middle_eV": [0.18, -0.02], "k_mesh": [4, 2, 1], "largest_force_eV_per_angstrom": 0.062, "relaxation_settled": true, "thickest_mixed_layer_angstrom": 3.6, "contact_atoms": 91, "contact_atoms_over_3.6_angstrom_from_the_semiconductors": 46, "structure_from_the_learned_potential": {"lattice_angstrom": [[8.351, 0.0, 0.0], [0.0, 11.811, 0.0], [-4.042, 4.294, 37.695]], "species": ["Rh", "Rh", "Rh", "Rh", "Rh", "Rh", "Sc", "Rh", "Sc", "Sc", "Rh", "Rh", "Rh", "Rh", "Rh", "Rh", "Rh", "Rh", "Sc", "Sc", "Rh", "Sc", "Rh", "Ga", "Ga", "Sb", "Sb", "Ga", "Rh", "Sb", "Ga", "Sb", "Sc", "Ga", "Ga", "As", "As", "As", "As", "Ga", "Ga", "Ga", "Ga", "Sb", "Ga", "Ga", "Sb", "Sb", "Sb", "As", "Ga", "As", "Ga", "As", "Ga", "As", "Ga", "Ga", "Sb", "Ga", "Sb", "Ga", "Sb", "Ga", "Sb", "As", "Ga", "As", "Ga", "As", "Ga", "As", "Ga", "Ga", "Sb", "Ga", "Sb", "Ga", "Sb", "Ga", "Sb", "As", "Ga", "As", "Ga", "As", "Ga", "As", "Ga", "Ga", "Sb", "Ga", "Sb", "Ga", "Sb", "Ga", "Sb", "As", "As", "As", "Ga", "As", "Ga", "Ga", "Ga", "Ga", "Ga", "Sb", "Sb", "Sb", "Ga", "Sb", "Sc", "As", "As", "Rh", "Rh", "Rh", "Rh", "As", "Ga", "Sc", "Sc", "Sc", "Ga", "Ga", "As", "Rh", "Rh", "Rh", "Rh", "Ga", "Ga", "Rh", "Rh", "Rh", "Sc", "Sc", "Sc", "Rh", "Rh", "Rh", "Rh", "Rh", "Rh", "Sc", "Sc", "Sc", "Rh", "Rh", "Rh", "Rh", "Rh", "Rh", "Rh", "Rh", "Rh", "Sc", "Sc", "Sc", "Rh", "Rh", "Rh", "Rh", "Rh", "Rh", "Rh", "Rh", "Rh", "Sc", "Sc", "Sc", "Rh", "Rh", "Rh", "Rh", "Rh", "Rh", "Rh", "Rh", "Rh", "Sc", "Sc", "Sc", "Rh", "Rh", "Rh"], "cartesian_positions_angstrom": [[0.423, 6.842, -15.63], [4.613, 4.88, -15.612], [0.37, 2.89, -15.618], [4.592, 0.885, -15.571], [4.571, 8.824, -15.524], [0.39, 10.791, -15.537], [2.937, 2.852, -15.007], [7.13, 4.856, -14.729], [2.934, 6.786, -14.693], [2.965, 10.77, -14.656], [7.103, 8.856, -14.607], [7.078, 0.922, -14.584], [1.304, 8.822, -13.886], [1.289, 0.968, -13.922], [5.431, 6.854, -13.778], [5.415, 2.947, -13.807], [1.424, 4.786, -13.776], [5.47, 10.785, -13.558], [8.012, 6.817, -13.179], [8.113, 2.958, -13.028], [3.738, 1.072, -12.878], [8.177, 10.817, -12.861], [3.729, 8.606, -12.731], [3.226, 3.481, -12.403], [6.099, 8.771, -12.224], [5.942, 4.916, -12.18], [6.11, 1.099, -11.893], [3.765, 10.774, -11.637], [3.515, 5.803, -11.66], [1.644, 7.916, -11.391], [1.152, 5.139, -11.324], [1.7, 1.165, -11.299], [4.347, 7.654, -10.094], [6.641, 9.101, -9.683], [6.193, 3.034, -9.756], [0.065, 10.698, -9.421], [4.03, 4.496, -9.532], [0.022, 4.317, -9.304], [4.234, 10.322, -9.239], [2.057, 2.951, -9.265], [1.961, 9.226, -9.111], [4.204, 5.753, -7.334], [8.332, 5.779, -7.311], [6.285, 7.431, -7.476], [8.271, 11.786, -7.226], [4.253, 11.748, -7.224], [6.243, 1.603, -7.419], [2.088, 7.347, -7.295], [2.108, 1.397, -7.211], [0.0, 10.334, -5.22], [6.264, 8.96, -5.22], [0.0, 4.429, -5.22], [6.264, 3.055, -5.22], [4.176, 10.334, -5.22], [2.088, 8.96, -5.22], [4.176, 4.429, -5.22], [2.088, 3.055, -5.22], [0.0, 11.708, -3.132], [6.264, 7.381, -3.132], [0.0, 5.803, -3.132], [6.264, 1.476, -3.132], [4.176, 11.708, -3.132], [2.088, 7.381, -3.132], [4.176, 5.803, -3.132], [2.088, 1.476, -3.132], [0.0, 10.334, -1.044], [6.264, 8.96, -1.044], [0.0, 4.429, -1.044], [6.264, 3.055, -1.044], [4.176, 10.334, -1.044], [2.088, 8.96, -1.044], [4.176, 4.429, -1.044], [2.088, 3.055, -1.044], [0.0, 11.708, 1.044], [6.264, 7.381, 1.044], [0.0, 5.803, 1.044], [6.264, 1.476, 1.044], [4.176, 11.708, 1.044], [2.088, 7.381, 1.044], [4.176, 5.803, 1.044], [2.088, 1.476, 1.044], [0.0, 10.334, 3.132], [6.264, 8.96, 3.132], [0.0, 4.429, 3.132], [6.264, 3.055, 3.132], [4.176, 10.334, 3.132], [2.088, 8.96, 3.132], [4.176, 4.429, 3.132], [2.088, 3.055, 3.132], [0.0, 11.708, 5.22], [6.264, 7.381, 5.22], [0.0, 5.803, 5.22], [6.264, 1.476, 5.22], [4.176, 11.708, 5.22], [2.088, 7.381, 5.22], [4.176, 5.803, 5.22], [2.088, 1.476, 5.22], [4.192, 4.25, 7.188], [8.333, 10.307, 7.242], [4.174, 10.466, 7.288], [2.149, 9.065, 7.213], [0.02, 4.52, 7.398], [6.177, 9.001, 7.287], [6.364, 3.023, 7.356], [2.047, 2.984, 7.392], [4.084, 5.632, 9.124], [8.29, 11.541, 9.356], [2.327, 7.58, 9.362], [6.096, 1.461, 9.536], [5.688, 7.644, 9.541], [0.064, 5.876, 9.606], [2.103, 1.39, 9.6], [4.592, 10.835, 10.005], [0.215, 9.284, 10.782], [7.874, 4.011, 11.14], [8.242, 1.623, 11.138], [6.91, 10.983, 11.367], [3.875, 8.76, 11.283], [7.358, 7.274, 11.476], [3.733, 4.995, 11.533], [3.851, 1.384, 11.627], [1.915, 11.014, 12.226], [1.716, 7.143, 12.253], [1.847, 3.276, 12.353], [6.07, 5.243, 12.393], [6.176, 1.343, 12.545], [5.943, 9.106, 12.546], [4.508, 11.1, 12.908], [4.548, 3.26, 13.106], [0.213, 9.175, 13.228], [0.191, 5.244, 13.244], [4.318, 7.151, 13.386], [0.461, 1.24, 13.592], [2.816, 9.113, 13.924], [2.781, 5.27, 14.006], [2.872, 1.245, 14.001], [7.021, 3.33, 14.304], [7.071, 7.195, 14.33], [6.96, 11.062, 14.334], [5.331, 5.308, 14.967], [1.203, 11.059, 14.932], [1.219, 7.222, 14.968], [1.207, 3.273, 14.974], [5.35, 1.295, 14.983], [5.314, 9.094, 15.007], [3.724, 11.105, 15.798], [3.729, 3.274, 15.814], [3.673, 7.205, 16.06], [7.884, 9.162, 15.968], [7.869, 1.277, 15.932], [7.897, 5.24, 15.954], [6.202, 11.121, 16.843], [6.213, 3.265, 16.812], [6.222, 7.192, 16.861], [2.073, 9.195, 16.767], [2.08, 1.27, 16.701], [2.084, 5.215, 16.73], [0.424, 11.146, 17.667], [0.43, 3.241, 17.652], [0.443, 7.2, 17.646], [4.582, 9.177, 17.719], [4.576, 1.293, 17.662], [4.58, 5.208, 17.72], [2.951, 11.149, 18.54], [2.943, 3.24, 18.542], [2.924, 7.189, 18.611], [7.121, 9.172, 18.574], [7.113, 1.295, 18.561], [7.129, 5.207, 18.547], [5.464, 11.158, 19.455], [5.458, 3.246, 19.461], [5.459, 7.184, 19.459], [1.302, 9.196, 19.448], [1.302, 1.296, 19.432], [1.305, 5.186, 19.416], [7.999, 11.158, 20.341], [8.009, 3.242, 20.325], [8.033, 7.18, 20.231], [3.816, 9.172, 20.348], [3.818, 1.313, 20.365], [3.8, 5.202, 20.381], [2.174, 11.176, 21.241], [2.164, 3.248, 21.281], [2.159, 7.165, 21.234], [6.36, 9.176, 21.184], [6.368, 1.31, 21.216], [6.363, 5.182, 21.159]]}, "structure_relaxed_in_r2scan": {"lattice_angstrom": [[8.351, 0.0, 0.0], [0.0, 11.811, 0.0], [-4.063, 4.276, 37.69]], "species": ["Rh", "Rh", "Rh", "Rh", "Rh", "Rh", "Sc", "Rh", "Sc", "Sc", "Rh", "Rh", "Rh", "Rh", "Rh", "Rh", "Rh", "Rh", "Sc", "Sc", "Rh", "Sc", "Rh", "Ga", "Ga", "Sb", "Sb", "Ga", "Rh", "Sb", "Ga", "Sb", "Sc", "Ga", "Ga", "As", "As", "As", "As", "Ga", "Ga", "Ga", "Ga", "Sb", "Ga", "Ga", "Sb", "Sb", "Sb", "As", "Ga", "As", "Ga", "As", "Ga", "As", "Ga", "Ga", "Sb", "Ga", "Sb", "Ga", "Sb", "Ga", "Sb", "As", "Ga", "As", "Ga", "As", "Ga", "As", "Ga", "Ga", "Sb", "Ga", "Sb", "Ga", "Sb", "Ga", "Sb", "As", "Ga", "As", "Ga", "As", "Ga", "As", "Ga", "Ga", "Sb", "Ga", "Sb", "Ga", "Sb", "Ga", "Sb", "As", "As", "As", "Ga", "As", "Ga", "Ga", "Ga", "Ga", "Ga", "Sb", "Sb", "Sb", "Ga", "Sb", "Sc", "As", "As", "Rh", "Rh", "Rh", "Rh", "As", "Ga", "Sc", "Sc", "Sc", "Ga", "Ga", "As", "Rh", "Rh", "Rh", "Rh", "Ga", "Ga", "Rh", "Rh", "Rh", "Sc", "Sc", "Sc", "Rh", "Rh", "Rh", "Rh", "Rh", "Rh", "Sc", "Sc", "Sc", "Rh", "Rh", "Rh", "Rh", "Rh", "Rh", "Rh", "Rh", "Rh", "Sc", "Sc", "Sc", "Rh", "Rh", "Rh", "Rh", "Rh", "Rh", "Rh", "Rh", "Rh", "Sc", "Sc", "Sc", "Rh", "Rh", "Rh", "Rh", "Rh", "Rh", "Rh", "Rh", "Rh", "Sc", "Sc", "Sc", "Rh", "Rh", "Rh"], "cartesian_positions_angstrom": [[0.455, 6.865, -15.648], [4.61, 4.902, -15.605], [0.394, 2.907, -15.632], [4.592, 0.901, -15.568], [4.561, 8.837, -15.517], [0.397, 10.807, -15.547], [2.947, 2.862, -15.038], [7.157, 4.879, -14.746], [2.932, 6.794, -14.683], [2.975, 10.792, -14.658], [7.116, 8.877, -14.649], [7.082, 0.95, -14.626], [1.299, 8.872, -13.85], [1.281, 0.985, -13.912], [5.434, 6.883, -13.781], [5.439, 2.976, -13.838], [1.439, 4.804, -13.777], [5.475, 10.808, -13.567], [8.011, 6.855, -13.22], [8.109, 2.981, -13.051], [3.761, 1.104, -12.93], [8.138, 10.851, -12.888], [3.749, 8.652, -12.776], [3.213, 3.486, -12.438], [6.11, 8.792, -12.22], [5.959, 4.944, -12.227], [6.13, 1.12, -11.902], [3.792, 10.825, -11.644], [3.514, 5.797, -11.636], [1.685, 7.891, -11.422], [1.112, 5.175, -11.344], [1.722, 1.13, -11.316], [4.316, 7.666, -10.089], [6.625, 9.089, -9.671], [6.184, 3.048, -9.726], [0.061, 10.685, -9.433], [4.016, 4.469, -9.523], [0.041, 4.302, -9.3], [4.208, 10.326, -9.241], [2.061, 2.914, -9.278], [1.942, 9.206, -9.111], [4.202, 5.735, -7.335], [8.323, 5.771, -7.309], [6.27, 7.417, -7.457], [8.274, 11.77, -7.24], [4.241, 11.744, -7.224], [6.242, 1.595, -7.418], [2.086, 7.333, -7.292], [2.1, 1.391, -7.205], [0.0, 10.334, -5.22], [6.264, 8.96, -5.22], [0.0, 4.429, -5.22], [6.264, 3.055, -5.22], [4.176, 10.334, -5.22], [2.088, 8.96, -5.22], [4.176, 4.429, -5.22], [2.088, 3.055, -5.22], [0.0, 11.708, -3.132], [6.264, 7.381, -3.132], [0.0, 5.803, -3.132], [6.264, 1.476, -3.132], [4.176, 11.708, -3.132], [2.088, 7.381, -3.132], [4.176, 5.803, -3.132], [2.088, 1.476, -3.132], [0.0, 10.334, -1.044], [6.264, 8.96, -1.044], [0.0, 4.429, -1.044], [6.264, 3.055, -1.044], [4.176, 10.334, -1.044], [2.088, 8.96, -1.044], [4.176, 4.429, -1.044], [2.088, 3.055, -1.044], [0.0, 11.708, 1.044], [6.264, 7.381, 1.044], [0.0, 5.803, 1.044], [6.264, 1.476, 1.044], [4.176, 11.708, 1.044], [2.088, 7.381, 1.044], [4.176, 5.803, 1.044], [2.088, 1.476, 1.044], [0.0, 10.334, 3.132], [6.264, 8.96, 3.132], [0.0, 4.429, 3.132], [6.264, 3.055, 3.132], [4.176, 10.334, 3.132], [2.088, 8.96, 3.132], [4.176, 4.429, 3.132], [2.088, 3.055, 3.132], [0.0, 11.708, 5.22], [6.264, 7.381, 5.22], [0.0, 5.803, 5.22], [6.264, 1.476, 5.22], [4.176, 11.708, 5.22], [2.088, 7.381, 5.22], [4.176, 5.803, 5.22], [2.088, 1.476, 5.22], [4.194, 4.232, 7.176], [8.338, 10.315, 7.24], [4.172, 10.462, 7.282], [2.15, 9.055, 7.218], [0.033, 4.536, 7.399], [6.183, 9.014, 7.281], [6.382, 3.017, 7.379], [2.05, 2.978, 7.401], [4.084, 5.655, 9.094], [8.312, 11.579, 9.342], [2.342, 7.606, 9.385], [6.063, 1.45, 9.564], [5.74, 7.628, 9.512], [0.063, 5.929, 9.587], [2.125, 1.379, 9.602], [4.576, 10.81, 9.99], [0.161, 9.283, 10.76], [7.877, 4.066, 11.105], [8.242, 1.656, 11.143], [6.924, 11.047, 11.345], [3.946, 8.718, 11.275], [7.333, 7.259, 11.51], [3.739, 4.991, 11.539], [3.86, 1.366, 11.643], [1.918, 10.99, 12.248], [1.704, 7.168, 12.272], [1.857, 3.256, 12.338], [6.05, 5.218, 12.409], [6.187, 1.383, 12.547], [5.987, 9.148, 12.561], [4.526, 11.104, 12.926], [4.555, 3.255, 13.138], [0.198, 9.172, 13.206], [0.19, 5.258, 13.212], [4.327, 7.148, 13.388], [0.454, 1.251, 13.609], [2.81, 9.113, 13.923], [2.779, 5.26, 13.999], [2.872, 1.237, 14.002], [7.044, 3.335, 14.335], [7.052, 7.185, 14.342], [6.969, 11.082, 14.356], [5.327, 5.287, 14.98], [1.194, 11.068, 14.93], [1.203, 7.211, 14.976], [1.222, 3.276, 14.968], [5.362, 1.304, 14.989], [5.308, 9.115, 15.008], [3.713, 11.103, 15.78], [3.729, 3.271, 15.805], [3.652, 7.204, 16.06], [7.883, 9.165, 15.947], [7.86, 1.283, 15.96], [7.896, 5.236, 15.956], [6.2, 11.134, 16.854], [6.205, 3.259, 16.824], [6.213, 7.2, 16.86], [2.078, 9.183, 16.775], [2.089, 1.272, 16.696], [2.095, 5.212, 16.744], [0.435, 11.147, 17.65], [0.433, 3.238, 17.636], [0.448, 7.198, 17.613], [4.575, 9.179, 17.709], [4.568, 1.293, 17.676], [4.577, 5.216, 17.71], [2.954, 11.148, 18.553], [2.936, 3.248, 18.546], [2.92, 7.191, 18.621], [7.124, 9.174, 18.547], [7.106, 1.295, 18.588], [7.122, 5.207, 18.53], [5.464, 11.154, 19.45], [5.444, 3.251, 19.46], [5.456, 7.177, 19.451], [1.302, 9.193, 19.451], [1.297, 1.295, 19.446], [1.289, 5.194, 19.43], [7.995, 11.162, 20.332], [8.0, 3.252, 20.297], [8.028, 7.181, 20.203], [3.815, 9.172, 20.336], [3.81, 1.309, 20.335], [3.783, 5.204, 20.356], [2.166, 11.172, 21.258], [2.153, 3.242, 21.289], [2.15, 7.175, 21.242], [6.368, 9.172, 21.151], [6.363, 1.318, 21.212], [6.35, 5.172, 21.152]]}}], "notes_on_the_results": {"notes": ["at electron barriers under 0.19 eV the Fermi level is inside r²SCAN's own conduction band, whose electrons may hold the barrier up", "in its cell the two crystals have mixed, so the interface isn't abrupt: the barrier there is that of the mixed layer found, and not of the contact's own crystal and face, and the interface energy includes the heat of that reaction, as far as this thin cell and short search let it go", "the search could add or remove atoms at the chemical potentials given, as if from a reservoir, and the interface energy includes what that gained; had the two crystals been their only source, with pure elements left over or the alloy's proportions shifted, the same cells would give 0.39 J/m², or less if those elements reacted in turn"]}, "run_times": ["structure search with the learned potential PET-MAD (187 atoms): 874 s on 16 vCPUs (AMD EPYC).", "r²SCAN relaxation in our DFT code (187 atoms): 299 s on 60 vCPUs (AMD EPYC).", "r²SCAN single point in our DFT code (187 atoms): 647 s on 60 vCPUs (AMD EPYC)."]}